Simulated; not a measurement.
{"formula": "TiAgZn2", "space_group": "P4/mmm", "property": "relaxed structure and formation energy", "method": {"name": "r²SCAN", "program": "dft", "known_error": "On alloys and other crystals with few anions or none in our tests, it missed measured formation enthalpies by 0.05 eV per atom and volumes by 1.5% on average. Its competing phases and elements may have used any of our builds. Put on one zero, their energies agreed within 0.13 meV per atom in nine of ten, but about one magnetic run in fifty ended in another state."}, "notes": ["A learned potential took the relaxation's first steps, and DFT finished it. No distortion of lower symmetry was looked for, except any that an order of spins or orbitals brings, so the crystal may be unstable against one.", "The hull is built from a list of measured and predicted phases of these elements, in the same method. Most of those were relaxed by a learned potential and then loosely by DFT, which in a few left the potential's cell as it was.", "In our tests the cohesive energies of 22 transition metals missed by 0.4 eV per atom on average, and a compound carries its elements' errors in proportion.", "The states at the Fermi level are averaged over about 0.1 eV.", "The formation energy is relative to ω-Ti (lower in r²SCAN than its usual form), fcc Ag and hcp Zn.", "Our list of phases has no other structure of this formula, so none was compared.", "r²SCAN can give a metal moments that are too large, or that the real one lacks, and can choose the wrong order."], "caution": "Some of these results are doubtful; see the notes after them.", "structure": {"cell": {"a": 2.85, "c": 7.624}, "sites": [["Ti", "1a", 0, 0, 0], ["Ag", "1b", 0, 0, 0.5], ["Zn", "2h", 0.5, 0.5, 0.2515]], "relaxed_in": "r²SCAN", "before_relaxation": {"source": "a calculated one from the Alexandria database", "space_group": "P4/mmm", "cell": {"a": 2.866, "c": 7.729}, "sites": [["Ti", "1a", 0, 0, 0], ["Ag", "1b", 0, 0, 0.5], ["Zn", "2h", 0.5, 0.5, 0.2473]]}}, "values": {"formation_energy_eV_per_atom": -0.155, "energy_above_hull_meV_per_atom": 63, "cohesive_energy_eV_per_atom": 2.78, "band_gap_eV": 0.0, "states_at_fermi_level_per_eV_per_atom": 0.37, "unenhanced_sommerfeld_coefficient_mJ_per_K2_per_mol_of_atoms": 0.87, "density_g_per_cm3": 7.68, "volume_Å3_per_atom": 15.48, "magnetic_order": "antiferromagnetic", "kind_of_order_is_decided_in_this_method": false, "net_moment_μB_per_formula_unit": 0.0, "dimensions_of_bonding": 3, "is_polar": false, "nearest_neighbours_Å": {"Ag–Zn": 2.77, "Ti–Zn": 2.78}, "neighbours": {"Ti": "8 Zn at 2.78 Å and 4 Ti at 2.85 Å [cuboctahedron]", "Ag": "8 Zn at 2.77 Å and 4 Ag at 2.85 Å [cuboctahedron]", "Zn": "4 Ag at 2.77 Å, 4 Ti at 2.78 Å and 4 Zn at 2.85 Å [cuboctahedron]"}, "shortest_distances_of_other_pairs_Å": {"Ti–Ag": 3.81}, "lowest_mixture_of_other_formulas": [{"formula": "TiZn2", "space_group": "P6_3/mmc", "share_of_atoms": 0.75, "formation_energy_eV_per_atom": -0.29, "structure_is_from": "the Materials Project"}, {"formula": "Ag", "share_of_atoms": 0.25}], "energy_above_that_mixture_meV_per_atom": 63}, "notes_on_the_results": {"notes": ["The magnetic order is undecided, since the lowest states are too close to rank with confidence."]}, "run_times": {"relaxation_and_ground_state": ["The learned potential PET-MAD, first guess at the structure, which DFT may not use (4 atoms): 25 s on 4 vCPUs (AMD EPYC).", "r²SCAN single point, 12 runs: from 5 s (4 atoms, 128 k-points, spin-polarised) to 29 s (16 atoms, 144 k-points, spin-polarised, light settings) on 4 vCPUs (AMD EPYC), summing to 2.4 min.", "r²SCAN single point, 5 runs (spin-polarised): from 12 s (16 atoms, 180 k-points, light settings) to 54 s (16 atoms, 1,156 k-points) on 16 vCPUs (AMD EPYC), summing to 2.0 min.", "r²SCAN relaxation (4 atoms, 588 k-points, spin-polarised, 6 steps): 22 s on 4 vCPUs (AMD EPYC).", "r²SCAN relaxation, 3 runs (spin-polarised): from 19 s (4 atoms, 3,380 k-points, 5 steps) to 77 s (16 atoms, 1,156 k-points, 4 steps) on 16 vCPUs (AMD EPYC), summing to 2.0 min.", "r²SCAN single point with band energies (16 atoms, 1,156 k-points, bands at 126 k-points, spin-polarised): 71 s on 16 vCPUs (AMD EPYC).", "Together these used 96 vCPU-minutes."]}}